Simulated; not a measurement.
{"formula": "La2AgZn3In4", "space_group": "P-4m2", "property": "Bader charges", "method": {"name": "r²SCAN, with Bader's analysis of the density", "program": "our DFT code", "known_error": "In our tests on over 100 crystals, our DFT code's and VASP's mean charges of an element differed by 0.01 e in the median, and by about 0.3 e at most, in perchlorates, where our DFT code's match a calculation with all the electrons."}, "notes": ["Sites are numbered by element in the order of the structure's list, and are given only where an element's atoms differ by 0.05 e or more.", "A Bader charge is not an oxidation state: in a salt it's usually smaller, and in an alloy it also counts how the atoms share the space.", "Our own script averages the atoms' charges, and gives any maximum of the density on a bond between two like atoms of a non-metal or metalloid to those atoms.", "Electrons between the atoms, as in an electride, count as an atom's unless the density has a maximum there."], "structure": {"cell": {"a": 4.54, "c": 11.284}, "sites": [["La", "2g", 0, 0.5, 0.2477], ["Ag", "1a", 0, 0, 0], ["Zn", "1b", 0.5, 0.5, 0], ["Zn", "2g", 0, 0.5, 0.6387], ["In", "1c", 0.5, 0.5, 0.5], ["In", "1d", 0, 0, 0.5], ["In", "2g", 0, 0.5, 0.8675]], "relaxed_in": "r²SCAN", "starting_structure": "a calculated one from the Alexandria database"}, "values": {"mean_charges_e": {"La": 1.48, "Ag": -0.62, "Zn": -0.37, "In": -0.31}, "charges_of_unlike_sites_e": {"Zn1": -0.21, "Zn2": -0.44, "In1": -0.27, "In2": -0.27, "In3": -0.35}, "mean_basin_volumes_Å3": {"La": 25.1, "Ag": 23.1, "Zn": 19.6, "In": 25.1}}, "ground_state": {"method": "r²SCAN", "program": "our DFT code", "energy_above_hull_meV_per_atom": 29, "magnetic_order": "none"}, "run_times": {"this_property": ["Our DFT code, r²SCAN single point with Bader charges (10 atoms, 384 k-points): 50 s on 4 vCPUs (AMD EPYC)."]}}